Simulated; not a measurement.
{"formula": "In2S3", "space_group": "Cmc2_1", "property": "large polarons", "method": {"name": "r²SCAN+rVV10, by Fröhlich's model and Feynman's solution of it, from the band masses, the Born charges and the vibrations at Γ, with the response to a field in r²SCAN", "program": "dft", "known_error": "In our tests on six simple semiconductors and halides, the electrons' coupling lay within 20% of the value that follows from measurements in five (listed by Devreese, arXiv:cond-mat/0004497) and was half of it in CuCl (whose measured phonon we took from memory), and holes, edges of d or f bands and compounds of Pb, Bi or Po weren't tested."}, "notes": ["Spin–orbit coupling is left out. Where an edge is made of the levels of In, other than s levels, it can change that carrier's mass severalfold, and the other values change with the mass.", "Masses are in electron masses, at the polar phonons' energy from each band edge, and α is the Fröhlich coupling. The model leaves out short-range forces, which can trap a carrier whatever its α.", "Here k is in the reciprocal vectors of the cell that is given.", "The remaining notes are on the crystal's structure and ground state.", "The gap in r²SCAN+rVV10 is typically 20 to 30% too narrow, by our tests."], "structure": {"cell": {"a": 3.947, "b": 18.92, "c": 6.377}, "sites": [["In", "4a", 0, 0.1125, 0], ["In", "4a", 0, 0.3326, 0.0503], ["S", "4a", 0, 0.1019, 0.3769], ["S", "4a", 0, 0.2262, 0.7887], ["S", "4a", 0, 0.4382, 0.3229]], "relaxed_in": "r²SCAN+rVV10", "starting_structure": "a calculated one from the Alexandria database"}, "values": {"electron_frohlich_coupling": 0.595, "electron_polaron_binding_meV": 21, "electron_polaron_mass_m_e": 0.2, "hole_frohlich_coupling": null, "hole_polaron_binding_meV": null, "hole_polaron_mass_m_e": null, "mean_longitudinal_polar_phonon_meV": 35}, "ground_state": {"method": "r²SCAN+rVV10", "program": "dft", "energy_above_hull_meV_per_atom": 20, "magnetic_order": "none"}, "notes_on_the_results": {"notes": ["ε∞ is 6.24 and ε₀ is 11.3, and 1/ε∞ − 1/ε₀, as a mean over directions, is 0.0708. The longitudinal polar modes that screen most lie between 25 and 46 meV.", "Electrons, at Γ: the conductivity mass is 0.18, and α uses ⟨√m⟩² = 0.18. Summed over the polar modes, α is 0.60, and with a mean phonon of 35 meV the length √(ħ/2mω) is 24.5 Å. The polaron is bound by 21.1 meV, and its mass is 0.20.", "Holes, at a point near k = (0.19, 0.58, 0.03): the conductivity mass is 0.63, and α uses ⟨√m⟩² = 1.2. Summed over the polar modes, α is 1.55, and with a mean phonon of 35 meV the length √(ħ/2mω) is 9.5 Å. The polaron is bound by 55.9 meV, and its mass is 0.91. With the band's anisotropy, the coupling is taken to add to the polaron's mass as α = 1.89 would in a round band. By direction and band, the masses run from about 0.34 to 12 or more, so one mass stands for them only roughly. Another valley at a point near k = (0, 0, 0.44), 0.05 eV further from the gap, is left out. None of these numbers for the holes counts as a value, since in some directions their band turns back short of the energy at which its mass is fitted, which can make the conductivity mass several times too light.", "The remaining notes are on the crystal's structure and ground state.", "The crystal lies 20 meV per atom above another structure of this formula, a measured one (COD 4000813) in space group I4_1/amd."]}, "run_times": {"this_property": ["r²SCAN+rVV10 finite-difference Γ-point phonons with their ground state (10 atoms, 60 k-points): 48 s on 16 vCPUs (AMD EPYC).", "r²SCAN DFPT permittivity and Born charges with their ground state (10 atoms, 60 k-points, further k-points of its own for the field's response): 35 s on 16 vCPUs (AMD EPYC).", "r²SCAN+rVV10 single point with band energies, 4 runs (10 atoms, 36 k-points): from 12 s (bands at 1 k-point) to 31 s (bands at 56 k-points) on 4 vCPUs (AMD EPYC), summing to 75 s.", "r²SCAN+rVV10 single point with band energies (10 atoms, 36 k-points, bands at 393 k-points): 24 s on 16 vCPUs (AMD EPYC).", "Together these used 34 vCPU-minutes."]}}